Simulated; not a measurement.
{"formula": "CuTe2", "space_group": "P-3m1", "property": "relaxed structure and formation energy", "method": {"name": "r²SCAN+rVV10", "program": "dft", "known_error": "On layered crystals in our tests, it missed measured formation enthalpies by 0.08 eV per atom and volumes by 1.9% on average. Its competing phases and elements may have used any of our builds. Put on one zero, their energies agreed within 0.13 meV per atom in nine of ten, but about one magnetic run in fifty ended in another state."}, "notes": ["A learned potential took the relaxation's first steps, and DFT finished it. No distortion of lower symmetry was looked for, except any that an order of spins or orbitals brings, so the crystal may be unstable against one.", "The values with spin–orbit coupling rest on a further run, with no atom moved. All the others leave it out.", "The hull is built from a list of measured and predicted phases of these elements, in the same method. Most of those were relaxed by a learned potential and then loosely by DFT, which in a few left the potential's cell as it was.", "In our tests the cohesive energies of 22 transition metals missed by 0.4 eV per atom on average, and a compound carries its elements' errors in proportion.", "The states at the Fermi level are averaged over about 0.1 eV.", "The formation energy is relative to fcc Cu and trigonal Te.", "The relaxed crystal is itself among the listed phases, one from the Materials Project."], "values": {"formation_energy_eV_per_atom": -0.015, "energy_above_hull_meV_per_atom": 31, "cohesive_energy_eV_per_atom": 3.06, "band_gap_eV": 0.0, "states_at_fermi_level_per_eV_per_atom": 0.5, "unenhanced_sommerfeld_coefficient_mJ_per_K2_per_mol_of_atoms": 1.17, "density_g_per_cm3": 7.59, "volume_Å3_per_atom": 23.25, "magnetic_order": "none", "formation_energy_with_spin_orbit_eV_per_atom": -0.016, "band_gap_with_spin_orbit_eV": 0.0, "states_at_fermi_level_with_spin_orbit_per_eV_per_atom": 0.51, "dimensions_of_bonding": 2, "is_polar": false, "nearest_neighbours_Å": {"Cu–Te": 2.69}, "neighbours": {"Cu": "6 Te at 2.69 Å [CuTe₆ octahedron, angles 84 to 96°]", "Te": "3 Cu at 2.69 Å"}, "shortest_distances_of_other_pairs_Å": {"Cu–Cu": 3.98}, "lowest_mixture_of_other_formulas": [{"formula": "CuTe", "space_group": "Pmmn", "share_of_atoms": 0.667, "formation_energy_eV_per_atom": -0.069, "structure_is_from": "the Materials Project"}, {"formula": "Te", "share_of_atoms": 0.333}], "energy_above_that_mixture_meV_per_atom": 31}, "measured": ["Measured on CuTe2 (Pa-3): band gap 0 eV (a metal, no gap)."], "structure": {"cell": {"a": 3.978, "c": 5.09}, "sites": [["Cu", "1a", 0, 0, 0], ["Te", "2d", "1/3", "2/3", 0.2734]], "relaxed_in": "r²SCAN+rVV10", "before_relaxation": {"source": "a calculated one from the Alexandria database", "space_group": "P-3m1", "cell": {"a": 4.027, "c": 5.112}, "sites": [["Cu", "1a", 0, 0, 0], ["Te", "2d", "1/3", "2/3", 0.2738]]}}, "notes_on_the_results": {"notes": ["Through its 6 Te, Cu shares edges with 6 Cu.", "The strongest bonds, judged by their lengths, form layers, and the shortest contact between those is Te–Te at 3.26 Å.", "Another structure of this formula, one built by analogy with a form of AuTe₂, in space group P2/c, lies 16 meV per atom below the crystal. That structure has a formation energy of −0.030 eV per atom and 24.8 Å³ per atom, and is listed with 12 atoms in its primitive cell. On its own mesh of k-points, that structure's gap is zero in r²SCAN+rVV10.", "Another structure of this formula, one from the Materials Project in space group Pa-3, lies 6 meV per atom below the crystal.", "No lower state came from starting with parallel or opposed spins."]}, "run_times": {"relaxation_and_ground_state": ["The learned potential PET-MAD, first guess at the structure, which DFT may not use (3 atoms): 12 s on 4 vCPUs (AMD EPYC).", "r²SCAN+rVV10 single point, 8 runs: from 6 s (3 atoms, 144 k-points, spin-polarised) to 10 s (3 atoms, 525 k-points, spin-polarised, light settings) on 4 vCPUs (AMD EPYC), summing to 58 s.", "r²SCAN+rVV10 single point, 2 runs (6 atoms, 288 k-points, spin-polarised, light settings): 6 to 7 s each on 16 vCPUs (AMD EPYC).", "r²SCAN+rVV10 relaxation (3 atoms, 486 k-points, 7 steps): 11 s on 4 vCPUs (AMD EPYC).", "r²SCAN+rVV10 relaxation (3 atoms, 3,757 k-points, 4 steps): 10 s on 16 vCPUs (AMD EPYC).", "r²SCAN+rVV10 single point with band energies (3 atoms, 800 k-points, bands at 406 k-points): 16 s on 4 vCPUs (AMD EPYC).", "r²SCAN+rVV10 single point with density of states (3 atoms, 2,304 k-points): 20 s on 4 vCPUs (AMD EPYC).", "r²SCAN+rVV10+SOC single point with density of states (3 atoms, 2,304 k-points): 15 s on 16 vCPUs (AMD EPYC).", "Together these used 18 vCPU-minutes."]}}